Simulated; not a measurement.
{"formula": "La12Fe6Ga", "space_group": "Im-3", "property": "magnetic ground state among collinear orders", "method": {"name": "r²SCAN", "program": "dft", "known_error": "On metals of V to Ni other than oxides and halides in our tests, it told rightly whether a magnet has a net moment or is an antiferromagnet in 82 of 96, made strong magnets' net moments 14% too large on average, and gave moments to 13 of 22 that have no magnetic order. Its competing phases and elements may have used any of our builds. Put on one zero, their energies agreed within 0.13 meV per atom in nine of ten, but about one magnetic run in fifty ended in another state."}, "notes": ["The moments are spins alone, and a site's is that within a sphere whose radius is about 0.4 of its atom's shortest bond.", "r²SCAN puts the magnetic metals Cr, Fe and Co too low in energy beside many of their compounds, so one that has been made can seem unstable, most of all where that element is among its competing phases.", "Plain r²SCAN's moments in the antiferromagnetic metals that we tested were about right where the measured ones are large, but 1 to 2 μB too high where those are about 2 μB or less. Plain r²SCAN also gives moments, small or large, to many metals that have no magnetic order."], "caution": "Some of these results are doubtful; see the notes after them.", "structure": {"cell": {"a": 10.246}, "sites": [["La", "24g", 0, 0.1939, 0.2965], ["Fe", "12e", 0.109, 0, 0.5], ["Ga", "2a", 0, 0, 0]], "relaxed_in": "r²SCAN", "starting_structure": "a guess, made by putting other elements into a known structure and scaling its cell"}, "values": {"magnetic_order": "antiferromagnetic", "kind_of_order_is_decided_in_this_method": true, "net_moment_μB_per_formula_unit": 0.0, "site_moments_μB": {"La": [0.2, -0.2, 0.12, -0.12, 0.0], "Fe": [2.41, -2.41, 2.26, -2.26]}, "list_of_orders": [{"order": "the ground state's order (spins opposed in none of the Fe–Fe pairs at 2.23 Å and 1/3 at 4.17 Å)", "energy_meV_per_magnetic_atom": -16.7}, {"order": "spins opposed in none of the Fe–Fe pairs at 2.23 Å and 2/3 at 4.17 Å", "energy_meV_per_magnetic_atom": -4.6}, {"order": "parallel spins", "energy_meV_per_magnetic_atom": 0}, {"order": "spins opposed in none of the Fe–Fe pairs at 2.23 Å and all at 4.17 Å", "energy_meV_per_magnetic_atom": 73}, {"order": "spins opposed in all of the Fe–Fe pairs at 2.23 Å and half at 4.17 Å", "energy_meV_per_magnetic_atom": 251}]}, "ground_state": {"method": "r²SCAN", "program": "dft", "energy_above_hull_meV_per_atom": 169}, "notes_on_the_results": {"notes": ["By their coarse meshes of k-points, the list's energies can be several meV off.", "Spins are parallel out to 2.23 Å, and opposed in 1/3 of the Fe–Fe pairs at 4.16 Å. The spins form alternating (100) layers, 1.1 to 2.9 Å apart.", "This is the lowest state found from 13 collinear starts. The list's distances and energies, per Fe, are from rougher runs with fewer k-points, on the structure relaxed from parallel spins. With the two compared states relaxed and with the full k-points, this state lies 24 meV per Fe below parallel spins. The list leaves out further states, from +78 up.", "By our own fit to the orders' energies, the couplings compete. So a non-collinear order, which this search leaves out, is likely to be lower.", "In its magnetic order, a distortion strains the crystal by up to 1.8% and shifts atoms by up to 0.10 Å, which is averaged out in the structure that is given."]}}